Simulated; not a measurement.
{"formula": "CsMgZnF6", "space_group": "Imma", "property": "relaxed structure and formation energy", "method": {"name": "r²SCAN", "program": "dft", "known_error": "On oxides and halides in our tests, it missed measured formation enthalpies by 0.07 eV per atom and volumes by 1% on average. Its competing phases and elements may have used any of our builds. Put on one zero, their energies agreed within 0.13 meV per atom in nine of ten, but about one magnetic run in fifty ended in another state."}, "notes": ["A learned potential took the relaxation's first steps, and DFT finished it. No distortion of lower symmetry was looked for, except any that an order of spins or orbitals brings, so the crystal may be unstable against one.", "The hull is built from a list of measured and predicted phases of these elements, in the same method. Most of those were relaxed by a learned potential and then loosely by DFT, which in a few left the potential's cell as it was.", "The states at the Fermi level are averaged over about 0.1 eV.", "A label such as F1 counts that element's sites, in the structure's order.", "The formation energy is relative to bcc Cs, hcp Mg, hcp Zn and F₂ molecules.", "Our list of phases has no other structure of this formula, so none was compared.", "Without a U, r²SCAN can turn an insulating oxide or halide with moments into a metal.", "r²SCAN can give a metal moments that are too large, or that the real one lacks, and can choose the wrong order."], "values": {"formation_energy_eV_per_atom": -2.852, "energy_above_hull_meV_per_atom": 13, "cohesive_energy_eV_per_atom": 3.87, "band_gap_eV": 0.0, "states_at_fermi_level_per_eV_per_atom": 0.35, "unenhanced_sommerfeld_coefficient_mJ_per_K2_per_mol_of_atoms": 0.82, "density_g_per_cm3": 4.12, "volume_Å3_per_atom": 15.08, "magnetic_order": "ferromagnetic", "kind_of_order_is_decided_in_this_method": true, "net_moment_μB_per_formula_unit": 1.0, "dimensions_of_bonding": 3, "is_polar": false, "nearest_neighbours_Å": {"Zn–F": 1.91, "Mg–F": 1.94, "Cs–F": 3.07}, "neighbours": {"Cs": "18 F (6 at 3.07 to 3.20 and 12 at 3.64 to 3.75 Å)", "Mg": "6 F (2 at 1.94 and 4 at 1.99 Å) [MgF₆ octahedron, angles 85 to 95°]", "Zn": "6 F (4 at 1.91 and 2 at 1.97 Å) [ZnF₆ octahedron]", "F1": "2 Mg at 1.94 Å (136° apart) and 1 Cs at 3.07 Å", "F2": "2 Zn at 1.97 Å (141° apart) and 3 Cs (1 at 3.20 and 2 at 3.64 Å)", "F3": "1 Zn at 1.91 Å, 1 Mg at 1.99 Å and 1 Cs at 3.15 Å"}, "shortest_distances_of_other_pairs_Å": {"Mg–Mg": 3.59, "Mg–Zn": 3.63, "Zn–Zn": 3.71}, "lowest_mixture_of_other_formulas": [{"formula": "CsZn2F6", "space_group": "Fd-3m", "share_of_atoms": 0.4, "formation_energy_eV_per_atom": -2.483, "structure_is_by_analogy": true}, {"formula": "MgF2", "space_group": "P4_2/mnm", "share_of_atoms": 0.333, "formation_energy_eV_per_atom": -3.835, "structure_is_from": "the Materials Project"}, {"formula": "Cs2ZnF5", "space_group": "P4/mmm", "share_of_atoms": 0.178, "formation_energy_eV_per_atom": -2.551, "structure_is_from": "Alexandria"}, {"formula": "CsF3", "space_group": "R-3m", "share_of_atoms": 0.089, "formation_energy_eV_per_atom": -1.58, "structure_is_from": "our own calculations"}], "energy_above_that_mixture_meV_per_atom": 13}, "structure": {"cell": {"a": 7.179, "b": 7.417, "c": 10.196}, "sites": [["Cs", "4e", 0, 0.25, 0.6221], ["Mg", "4c", 0.25, 0.25, 0.25], ["Zn", "4a", 0, 0, 0], ["F", "4e", 0, 0.25, 0.3213], ["F", "4e", 0, 0.25, 0.9362], ["F", "16j", 0.1906, 0.0513, 0.125]], "relaxed_in": "r²SCAN", "before_relaxation": {"source": "a calculated one from the Alexandria database", "space_group": "Imma", "cell": {"a": 7.299, "b": 7.545, "c": 10.431}, "sites": [["Cs", "4e", 0, 0.25, 0.6215], ["Mg", "4c", 0.25, 0.25, 0.25], ["Zn", "4a", 0, 0, 0], ["F", "4e", 0, 0.25, 0.3211], ["F", "4e", 0, 0.25, 0.9339], ["F", "16j", 0.1931, 0.0525, 0.1253]]}}, "notes_on_the_results": {"notes": ["Through its 6 F, Mg shares corners with 2 Mg (Mg–F–Mg 136°) and 4 Zn. Through its 6 F, Zn shares corners with 4 Mg and 2 Zn (Zn–F–Zn 141°). That count leaves out Cs."]}, "run_times": {"relaxation_and_ground_state": ["The learned potential PET-MAD, first guess at the structure, which DFT may not use (18 atoms): 20 s on 4 vCPUs (AMD EPYC).", "r²SCAN single point, 2 runs (18 atoms): 8 s (5×5×5 k-mesh, light settings) and 9 s (45 k-points, spin-polarised) on 4 vCPUs (AMD EPYC).", "r²SCAN single point, 15 runs (spin-polarised): from 8 s (18 atoms, 5×5×5 k-mesh, light settings) to 84 s (72 atoms, 96 k-points) on 16 vCPUs, summing to 6.3 min.", "r²SCAN relaxation, 2 runs (spin-polarised): 10 s (18 atoms, 5×5×5 k-mesh, 6 steps) and 59 s (36 atoms, 75 k-points, 5 steps) on 16 vCPUs.", "r²SCAN single point with band energies, 2 runs (18 atoms, 384 k-points, spin-polarised): 12 s (bands at 4 k-points) and 37 s (bands at 153 k-points) on 16 vCPUs.", "Together these used 2.2 vCPU-hours."]}}